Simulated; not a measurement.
{"film": "amorphous In–Ga–Zn oxide (In:Ga:Zn = 1:3:6)", "defect": "one added H", "method": "Plane-wave PAW DFT in VASP 6.6.1, with the potentials In_d, Ga_d_GW, Zn, O and H, at 450 eV, in a periodic amorphous cell of about 72 metal atoms, made self-consistent at the one k-point (¼, ¼, ¼). Each run begins with a rough one in PBEsol, which in a charged cell gives a BRMIX warning, as it starts from neutral atoms. Every run is a single point at a structure that r²SCAN relaxed in our DFT code, in a cell that a learned potential had quenched. A defect's structure is a minimum from a search about one site. It needn't be the lowest there, nor its charge the stable one. The cell has one defect for about 100 O, and a uniform background cancels any charge. Its O are matched to the perfect film's by the least movement, which also names any vacant site, and a distance from the defect is from the nearest of that site and its H. r²SCAN and LAK are meta-GGAs, and HSE06 is a screened hybrid. A quadrupole coupling, as NMR sees it, is C_Q = eQV_zz/h, where V_zz is the largest principal value in size of the electric field gradient at the nucleus, with the atoms at rest and no spin. η is that tensor's asymmetry, from 0 to 1, and near 1 the sign of C_Q means little. Q is 2.85783 for ²H, −25.58 for ¹⁷O, 772 for ¹¹⁵In, 107 for ⁷¹Ga and 122 for ⁶⁷Zn, in mb (Pyykkö, Mol. Phys. 116, 1328, 2018), the last good to 8%. The cores are frozen, so their polarisation is left out. The atoms described are any H, any hydroxyl's O, the nearest metal to any H on metal and, where electrons are trapped, the nearby metal or pair of metals whose spheres gain most s electrons in r²SCAN. Beside an H, those must also match the metals that hold the electrons in our DFT code. If that leaves no O or no metal, the most changed one is added, which is that within 4 Å whose 1s level the defect moves most, up or down. In, Ga and Zn count as bonded to O within 2.65, 2.35 and 2.5 Å, and to H within 2.45, 2.2 and 2.25, and H to O within 1.3.", "film's_making": "The film is modelled by 8 cubic, periodic and stoichiometric cells of 154 atoms, with no surface and no hydrogen of their own. A learned potential cooled each from a melt, at 10 K/ps from 1,900 to 700 K, at no pressure. r²SCAN relaxed the cells to zero pressure, though a cube keeps a shear stress of about 1 GPa, and aged them: it put a vacancy (neutral, and +2) or a proton at each O, or a hydride beside each metal atom, relaxed, undid that and relaxed again, and kept any form that was over 0.04 eV lower with no O–O or metal–metal bond. A wider search can still find lower ones. A sputtered or ALD film isn't made so, and its structure may differ.", "known_errors": "Against PySCF's r²SCAN with all electrons in 11 small molecules, the gradients at In, Ga and Zn were on average 10 to 12% too small with the usual potentials, and 2 to 4% with semicore ones, which free the next s and p shells. With either they were about 4% too small at O, and 3% too large at H. In four cells of amorphous InGaZnO₄, semicore potentials raised In's by 10%, Ga's by 9% and Zn's by 4%. No value here is corrected for that. In five defects' cells with the usual potentials, a cutoff of 600 eV or four k-points moved an element's in r²SCAN by under 1% on average. No larger cell was tried, and no second code has repeated a film.", "lab_check": "Against seven measured couplings of Zn, Ga and O in crystalline oxides and hydroxides, r²SCAN's median miss was 20%, which misses our bar of 15%, LAK's 20% and HSE06's 18%. r²SCAN's were 20 to 26% too small at three Ga, 43% at the one Zn, and up to 17% too large at three O. With semicore potentials, which we tried afterwards, its median miss was 18%. We found none at In or H, or in a film.", "series": "Quadrupole couplings: added H atoms in amorphous In–Ga–Zn oxide (In:Ga:Zn = 1:3:6)", "cell": {"name": "cell 8, site 103", "atoms_with_no_defect": "In7 Ga21 Zn42 O84", "side_Å": 12.48, "film's_density_g/cm³": 5.44}, "charge": "−1", "hydrogen_is": "a hydroxyl", "atoms_within_4_Å_of_the_defect_or_described_below,_by_their_numbers_in_this_cell,_xyz_in_Å": "H 154: 0.00 0.00 0.00; O 111: -0.12 0.00 -0.96; O 102: 1.42 -0.04 1.60; Zn 33: -0.75 1.86 -1.41; Ga 16: 2.42 -0.54 0.14; Zn 59: -0.21 -0.65 2.44; O 100: -0.80 2.43 0.57; Ga 24: 0.46 -1.60 -2.10; O 121: 1.80 -1.98 -0.76; Zn 31: -1.51 1.49 2.13; O 79: -0.55 -2.55 1.57; Zn 60: -2.02 -2.46 0.19; O 81: -0.66 -3.00 -1.17; O 103: 3.16 0.83 -0.85; Zn 62: 0.76 -3.32 0.23; O 128: -3.07 -1.29 -0.97; Zn 53: 0.91 3.29 0.62; O 134: 0.86 2.08 -2.67; O 144: -0.83 -0.84 -3.32; O 73: -2.88 1.28 -1.63; Zn 54: -2.51 -0.38 -2.57; Ga 19: 2.44 1.07 -2.50; O 82: 1.82 -0.51 -3.20; In 1: -3.77 0.21 0.28; Zn 34: -2.41 -0.38 3.63", "about_this_form": ["Its H is bonded as at charge +1, and metals nearby trap the two further electrons. Except in Ga-rich films with no In, such forms nearly always lie over their site's form at +1 in HSE06, even with the Fermi level at the conduction edge.", "The film doesn't go back once this defect is undone, so its changes include a lasting rearrangement."], "nuclei": [{"nucleus": "²H of atom 154", "is": "a hydroxyl's H", "neighbours_(and_how_many_O_each_metal_has)": "nearest O at 0.967 and 2.14 Å; its O has Zn at 2.01 Å (5 O), Ga at 2.06 Å (6 O)", "C_Q_MHz": {"r²SCAN": 0.296, "LAK": 0.296, "HSE06": 0.298}, "η": {"r²SCAN": 0.06, "LAK": 0.06, "HSE06": 0.06}}, {"nucleus": "¹⁷O of atom 111", "is": "a hydroxyl's O", "neighbours_(and_how_many_O_each_metal_has)": "Zn at 2.01 Å (5 O), Ga at 2.06 Å (6 O); H at 0.967 Å", "from_the_defect_Å": 0.97, "in_the_perfect_film": "Zn at 1.90 Å (4 O), Zn at 1.98 Å (4 O), Zn at 2.02 Å (4 O), In at 2.21 Å (5 O)", "moved_from_there_Å": 3.34, "in_the_perfect_film_in_r²SCAN": {"C_Q_MHz": -2.65, "η": 0.78}, "C_Q_MHz": {"r²SCAN": -6.82, "LAK": -7.08, "HSE06": -6.91}, "η": {"r²SCAN": 0.81, "LAK": 0.72, "HSE06": 0.82}}, {"nucleus": "⁶⁷Zn of atom 59", "is": "a metal with a share of the trapped electrons", "neighbours": "O at 1.93, 2.02 and 2.12 Å; nearest metal Zn at 2.51 Å", "from_the_defect_Å": 2.54, "in_the_perfect_film": "O at 1.90, 1.92, 2.03 and 2.07 Å; nearest metal In at 3.07 Å", "moved_from_there_Å": 0.51, "s_electrons_gained_in_r²SCAN": 0.09, "in_the_perfect_film_in_r²SCAN": {"C_Q_MHz": -25.9, "η": 0.59}, "C_Q_MHz": {"r²SCAN": -19.5, "LAK": -20.5, "HSE06": -21.3}, "η": {"r²SCAN": 0.26, "LAK": 0.24, "HSE06": 0.26}}, {"nucleus": "⁶⁷Zn of atom 34", "is": "a metal with a share of the trapped electrons", "neighbours": "O at 1.99, 2.05 and 2.05 Å; nearest metal Zn at 2.51 Å", "from_the_defect_Å": 4.37, "in_the_perfect_film": "O at 1.98, 1.99, 2.00 and 2.03 Å; nearest metal Ga at 2.93 Å", "moved_from_there_Å": 0.18, "s_electrons_gained_in_r²SCAN": 0.06, "in_the_perfect_film_in_r²SCAN": {"C_Q_MHz": -15.0, "η": 0.71}, "C_Q_MHz": {"r²SCAN": 6.9, "LAK": 7.3, "HSE06": 7.4}, "η": {"r²SCAN": 0.42, "LAK": 0.6, "HSE06": 0.61}}], "other_atoms_within_4_Å": {"columns": "the atom (and its neighbours), its distance from the defect in Å, C_Q in MHz in the perfect film in r²SCAN, the same here in r²SCAN, LAK and HSE06, and η here in r²SCAN", "rows": ["O 102 (InGaZn) 2.14 4.36 4.46 4.10 4.71 0.20", "Zn 33 (5 O, was 4 O) 2.45 12.6 21.5 22.0 21.6 0.87", "Ga 16 (4 O) 2.48 -5.0 17.0 17.2 17.8 0.26", "O 100 (GaZn3, was Zn3) 2.62 4.34 -2.67 -2.57 -2.76 0.99", "Ga 24 (6 O, was 5 O) 2.68 -18.7 -16.0 -16.2 -16.5 0.21", "O 121 (Ga2Zn) 2.79 4.93 3.97 3.69 4.10 0.81", "Zn 31 (3 O, was 4 O) 3.00 -37.2 29.7 30.5 31.3 0.40", "O 79 (GaZn3) 3.04 -2.10 -1.60 -1.49 -1.71 0.64", "Zn 60 (4 O) 3.18 33.3 34.5 35.2 34.7 0.32", "O 81 (GaZn3) 3.29 1.97 2.26 2.13 2.37 0.80", "O 103 (Ga2Zn) 3.37 5.54 5.60 5.14 5.82 0.10", "Zn 62 (4 O) 3.42 -19.1 16.7 17.0 17.1 0.78", "O 128 (In2Zn2) 3.47 -2.89 -2.82 -2.77 -2.86 0.50", "Zn 53 (4 O) 3.47 34.3 27.6 28.3 28.3 0.86", "O 134 (GaZn3) 3.49 3.54 3.50 3.31 3.60 0.65", "O 144 (GaZn3) 3.52 -1.86 1.54 1.50 1.55 0.39", "O 73 (InGaZn2, was GaZn2) 3.55 -4.44 -2.38 -2.28 -2.49 0.81", "Zn 54 (4 O) 3.61 14.7 -20.7 -21.0 -21.4 0.49", "Ga 19 (4 O) 3.65 -9.4 -10.9 -10.8 -11.4 0.13", "O 82 (InGa2Zn) 3.72 -4.02 3.56 3.34 3.73 0.94", "In 1 (5 O) 3.78 194 -311 -310 -331 0.73"]}, "run_times": ["r²SCAN ground state, with core levels and field gradients, in VASP, 2 runs (154 to 155 atoms): 483 to 494 s each on 16 vCPUs (AMD EPYC, Intel Xeon).", "LAK ground state, with core levels and field gradients, in VASP (155 atoms): 832 s on 16 vCPUs (AMD EPYC).", "HSE06 ground state, with core levels and field gradients, in VASP (155 atoms): 3,050 s on 16 vCPUs (AMD EPYC)."]}